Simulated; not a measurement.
{"subject": "A step of wet etching: the Ge–Si bond of Ge(GeH₃)₂(OH)–SiH₃, attacked in water by HF₂⁻, with 3 further water molecules", "context": "The cluster is a free molecule that stands for one site of SiGe, with no lattice to hold it. The etchant is met in buffered and dilute HF. Clusters and etchants are crossed systematically, so this needn't be a workable etch, and one step's rate isn't a film's etch rate.", "cluster_smiles": "[OH][Ge:1]([GeH3])([GeH3])[SiH3:2]", "etchant_smiles": "[F-:3].F", "numbered_atoms": "1 is the centre, 2 leaves it, and 3 or an atom like it attacks. Protons on N, O, S and halogens are free to move, so the names are of the starting forms.", "total_charge": -1, "method": {"search": "A learned potential (OrbMol-v2), with a correction for the solvent that we fitted to DFT, searched at random for the complexes, intermediates and saddles, with protons passing directly or by way of the other molecules. It kept only paths on which the named etchant breaks the named bond, though a water may bind the centre too, and which leave the cluster's other bonds whole. So an attack by another of the molecules, on another bond or on a capping group may be faster. Most of that search ran on a quicker network that we taught to copy the potential, which then refined the lowest. All structures are closed shells, so no path by way of radicals, or of the solid's own electrons and holes, was searched.", "structures_and_vibrations": "B3LYP-D4 in PySCF, in a C-PCM continuum of water with SMD's radii (but at least 2 Å for metals), then converged the lowest candidates, followed each saddle downhill to both its ends by relaxations in short steps, and gave the vibrations, by differences of its forces. Its basis is def2-SVP on H to F, and def2-TZVP on heavier atoms without the main groups' f functions, with diffuse functions on N, chalcogens and halogens. Every structure, vibration and energy here is from DFT or beyond. ", "energies": "Final energies are single points by PySCF, in the def2-TZVPD basis with density fitting, in SMD's continuum of water at 25 °C, with SMD18's radii for Br and I and at least 2 Å for each metal. Elements past Kr have def2's scalar-relativistic core potentials, and there is no other relativity, no spin–orbit coupling and no counterpoise correction. The second continuum is C-PCM, with 1.2 times the van der Waals radii (1.32 Å for H, and at least 2.4 Å for metals) and no surface tensions. The values in a vacuum are on the same structures. There most ions with two or more negative charges don't bind their last electrons, which only the basis holds in. CCSD(T) is a composite estimate of its basis limit in a vacuum, with ωB97M-V's solvation energy added: Hartree–Fock in quadruple zeta, MP2's correlation extrapolated from triple and quadruple zeta (both by PySCF), and Psi4's DLPNO-CCSD(T) less its local MP2 in triple zeta, with its normal cut-offs, but for a tight one on pairs and looser ones on triples. The bases are jun-cc-pV(n+d)Z for H, B to F and Al to Cl, cc-pwCVnZ for the d block, and aug-cc-pwCVnZ less its highest diffuse shell for the heavier p block, with core potentials from Cu on. The d block's outer cores and the heavier p block's d shells are correlated, and other cores are frozen. On 14 small reactions of ours, the local approximation was 0.014 eV (0.6% of their mean size) from canonical CCSD(T) on average, and at most 0.04 eV (3%), and bound every complex a little too weakly.", "charges_and_bond_orders": "Charges, Wiberg's bond orders (both in intrinsic atomic orbitals) and frontier levels are ωB97M-V's in SMD. Atoms are numbered by their lines in that point's own structure, and angles are in degrees.", "free_energies": "A free energy adds to each method's energy the zero-point and thermal terms of a rigid rotor and harmonic oscillator, with Grimme's free-rotor entropy for soft modes, at 1 mol/L. Each state is the lowest arrangement that was found for it, with no symmetry number or entropy of conformers, so values are for one bond. Changes of conformer and of hydrogen bonds, the moves of protons away from an intermediate's centre or within the reactants' and products' complexes, and a metal's uptake of water are all taken to be fast.", "barriers_and_rates": "The barrier is the largest rise in free energy along the path, from the separate reactants, their complex, or any intermediate that is reached before that rise's top. B3LYP-D4, with estimated thermal terms, judges which minima off the path are so reached. But where such a minimum seemed deep enough to raise the barrier, and its way in lay within about 30 kJ/mol of that top, ωB97M-V at 25 °C settles it for all methods. Every method's barrier is along the path that is lowest by ωB97M-V, which needn't be its own lowest. Rates are Eyring's, with no tunnelling or recrossing. The continuum is that of pure water at 25 °C at every temperature, which is a rough stand-in for a hot or concentrated bath, and its own entropy is counted in the energy. Bringing molecules together costs a gas's entropy here, so a barrier from the separate reactants probably grows too fast with temperature, by roughly 15 kJ/mol in 100 K, and these rates give no reliable activation energy."}, "known_errors": "These calculations missed their check against measurements, in every method. On 31 measured rates of molecules in water, ωB97M-V's barriers are 13 kJ/mol (17%) off on average, which is over a hundredfold in rate. It orders 49 of 53 clearly different pairs of molecules' rates rightly, but its differences are about as far off as the measured ones are large. Against 19 etch rates of Si, Ge and their compounds, each taken as one site's barrier, it's 27 kJ/mol (30%) off, and orders only 16 of 21 clear pairs rightly, so it doesn't predict selectivities. Its 22 activation energies are 30 kJ/mol (51%) too low on average. No molecule tested an oxidation, fluoride's attack on Si, or any bond of Si or Ge but Si–O, and nothing tested HfO₂, ZrO₂, a low-k film or any III–V compound but AlN. For bonds of Ge, ωB97M-V rightly makes SiGe slower than Si in TMAH, but with a barrier 40 kJ/mol (46%) too high. That of Ge in H₂O₂ is 57 (83%) too high, which wrongly makes it slower than Si there, though it really etches far faster. In our own tests, three new searches in place of the one, with an earlier and less thorough way of following them up, moved 102 barriers by 4 kJ/mol (6%) on average, 13 of them by over 10, and by at most 26. Converging and vibrating the structures again in a triple-zeta basis on every atom moved 21 smaller cases' barriers by 1.2 kJ/mol (1.4%) on average, and by at most 4. The forces leave out the grid's response. Adding it, on a finer grid, moved 34 structures' free energies by 0.3 kJ/mol on average (0.4% of a typical barrier), and by at most 3.", "separate_reactants": {"about": "The zero of every level is the cluster alone at 1 mol/L, and the etchant together with its waters at 1 mol/L, each in the continuum. The etchant's waters are arranged as in a further search, for forms with fewer hydrogen bonds, whose softer vibrations lower the free energy. ", "cluster": {"centre": "Ge2", "centre's_charge": 0.42, "centre's_neighbours": [{"atoms": "Ge2–Si3", "group": "SiH₃, which leaves", "length_ang": 2.396, "bond_order": 0.97, "charge": 0.44}, {"atoms": "Ge2–O1", "group": "OH", "length_ang": 1.852, "bond_order": 0.73, "charge": -0.89, "hydrogen_bonds_accepted": 0, "angle_from_the_leaving_atom": 102}, {"atoms": "Ge2–Ge4", "group": "GeH₃", "length_ang": 2.449, "bond_order": 0.95, "charge": 0.26, "angle_from_the_leaving_atom": 114}, {"atoms": "Ge2–Ge5", "group": "GeH₃", "length_ang": 2.449, "bond_order": 0.95, "charge": 0.26, "angle_from_the_leaving_atom": 114}], "highest_filled_eV": -8.984, "lowest_empty_eV": 0.911}, "etchant_with_its_waters": {"molecules": "HF₂⁻ + 3 H₂O", "highest_filled_eV": -11.33, "imaginary_modes_counted_as_real_per_cm": ["52i"]}}, "mechanism": "direct: no adduct of the new group was found to lie on the path", "lowest_path_found": [{"point": "the reactants' complex", "molecules": "Ge₃SiH₁₀O + HF₂⁻ + 3 H₂O", "free_energy_at_25_C_kJ_per_mol": {"ωB97M-V": 30.5, "PBE0-D3(BJ)": 26.4, "r²SCAN-D4": 22.2, "LC-ωPBE-D3(BJ)": 33.0, "ωB97M-V in C-PCM": 29.9}, "energy_without_thermal_terms_by_ωB97M-V_kJ_per_mol": -41.5, "centre": "Ge2", "centre's_charge": 0.4, "centre's_neighbours": [{"atoms": "Ge2–Si5", "group": "SiH₃, which leaves", "length_ang": 2.395, "bond_order": 0.97, "charge": 0.44}, {"atoms": "Ge2–O1", "group": "OH", "length_ang": 1.85, "bond_order": 0.72, "charge": -0.83, "hydrogen_bonds_accepted": 2, "angle_from_the_leaving_atom": 102}, {"atoms": "Ge2–Ge3", "group": "GeH₃", "length_ang": 2.446, "bond_order": 0.96, "charge": 0.27, "angle_from_the_leaving_atom": 114}, {"atoms": "Ge2–Ge4", "group": "GeH₃", "length_ang": 2.447, "bond_order": 0.96, "charge": 0.26, "angle_from_the_leaving_atom": 115}]}, {"point": "saddle 1", "what": "Between the two ends of its descents, Ge2–F6 forms and Ge2–Si5 breaks.", "unstable_mode_per_cm": "83i", "that_mode_mostly_changes": ["Ge2–Si5"], "free_energy_at_25_C_kJ_per_mol": {"ωB97M-V": 155.1, "PBE0-D3(BJ)": 151.5, "r²SCAN-D4": 147.1, "LC-ωPBE-D3(BJ)": 171.2, "ωB97M-V in C-PCM": 148.9}, "energy_without_thermal_terms_by_ωB97M-V_kJ_per_mol": 78.0, "centre": "Ge2", "centre's_charge": 0.87, "centre's_neighbours": [{"atoms": "Ge2–Si5", "group": "SiH₃, which leaves", "length_ang": 3.284, "bond_order": 0.22, "charge": -0.24}, {"atoms": "Ge2–O1", "group": "OH", "length_ang": 1.828, "bond_order": 0.75, "charge": -0.84, "hydrogen_bonds_accepted": 1, "angle_from_the_leaving_atom": 95}, {"atoms": "Ge2–Ge3", "group": "GeH₃", "length_ang": 2.437, "bond_order": 0.95, "charge": 0.28, "angle_from_the_leaving_atom": 79}, {"atoms": "Ge2–Ge4", "group": "GeH₃", "length_ang": 2.449, "bond_order": 0.93, "charge": 0.27, "angle_from_the_leaving_atom": 78}, {"atoms": "Ge2–F6", "group": "F", "length_ang": 1.878, "bond_order": 0.48, "charge": -0.65, "hydrogen_bonds_accepted": 0, "angle_from_the_leaving_atom": 170}]}, {"point": "intermediate 1", "what": "an intermediate with the bond broken and a new group on the centre", "molecules": "Ge₃H₇OF + SiH₃⁻ + HF + 3 H₂O", "free_energy_at_25_C_kJ_per_mol": {"ωB97M-V": 145.5, "PBE0-D3(BJ)": 145.8, "r²SCAN-D4": 139.4, "LC-ωPBE-D3(BJ)": 162.1, "ωB97M-V in C-PCM": 143.5}, "energy_without_thermal_terms_by_ωB97M-V_kJ_per_mol": 71.6, "centre": "Ge2", "centre's_charge": 0.95, "centre's_neighbours": [{"atoms": "Ge2–Si5", "group": "SiH₃, which leaves", "length_ang": 3.977, "bond_order": 0, "charge": -0.29}, {"atoms": "Ge2–O1", "group": "OH", "length_ang": 1.816, "bond_order": 0.77, "charge": -0.85, "hydrogen_bonds_accepted": 1, "angle_from_the_leaving_atom": 89}, {"atoms": "Ge2–Ge3", "group": "GeH₃", "length_ang": 2.452, "bond_order": 0.93, "charge": 0.26, "angle_from_the_leaving_atom": 73}, {"atoms": "Ge2–Ge4", "group": "GeH₃", "length_ang": 2.448, "bond_order": 0.94, "charge": 0.28, "angle_from_the_leaving_atom": 75}, {"atoms": "Ge2–F6", "group": "F", "length_ang": 1.829, "bond_order": 0.56, "charge": -0.61, "hydrogen_bonds_accepted": 0, "angle_from_the_leaving_atom": 171}]}, {"point": "saddle 2", "what": "Between the two ends of its descents, H23 moves from O8 to Si5.", "unstable_mode_per_cm": "362i", "that_mode_mostly_changes": ["Si5–H23", "O8–H23"], "free_energy_at_25_C_kJ_per_mol": {"ωB97M-V": 151.7, "PBE0-D3(BJ)": 147.7, "r²SCAN-D4": 139.4, "LC-ωPBE-D3(BJ)": 163.2, "ωB97M-V in C-PCM": 150.8}, "energy_without_thermal_terms_by_ωB97M-V_kJ_per_mol": 86.3, "centre": "Ge2", "centre's_charge": 0.95, "centre's_neighbours": [{"atoms": "Ge2–Si5", "group": "SiH₃, which leaves", "length_ang": 4.008, "bond_order": 0, "charge": -0.16}, {"atoms": "Ge2–O1", "group": "OH", "length_ang": 1.818, "bond_order": 0.76, "charge": -0.85, "hydrogen_bonds_accepted": 1, "angle_from_the_leaving_atom": 90}, {"atoms": "Ge2–Ge3", "group": "GeH₃", "length_ang": 2.448, "bond_order": 0.94, "charge": 0.29, "angle_from_the_leaving_atom": 72}, {"atoms": "Ge2–Ge4", "group": "GeH₃", "length_ang": 2.452, "bond_order": 0.93, "charge": 0.26, "angle_from_the_leaving_atom": 73}, {"atoms": "Ge2–F6", "group": "F", "length_ang": 1.827, "bond_order": 0.57, "charge": -0.61, "hydrogen_bonds_accepted": 0, "angle_from_the_leaving_atom": 170}], "other_changing_bonds": [{"atoms": "Si5–H23", "length_ang": 2.015, "bond_order": 0.38}, {"atoms": "O8–H23", "length_ang": 1.115, "bond_order": 0.53}]}, {"point": "the products' complex", "molecules": "Ge₃H₇OF + SiH₄ + F⁻ + 3 H₂O", "free_energy_at_25_C_kJ_per_mol": {"ωB97M-V": 5.8, "PBE0-D3(BJ)": 26.9, "r²SCAN-D4": 10.1, "LC-ωPBE-D3(BJ)": 18.7, "ωB97M-V in C-PCM": 19.4}, "energy_without_thermal_terms_by_ωB97M-V_kJ_per_mol": -60.0, "centre": "Ge2", "centre's_charge": 0.95, "centre's_neighbours": [{"atoms": "Ge2–Si5", "group": "SiH₄, which leaves", "length_ang": 4.083, "bond_order": 0, "charge": 0.57}, {"atoms": "Ge2–O1", "group": "OH", "length_ang": 1.793, "bond_order": 0.82, "charge": -0.88, "hydrogen_bonds_accepted": 0}, {"atoms": "Ge2–Ge3", "group": "GeH₃", "length_ang": 2.444, "bond_order": 0.94, "charge": 0.28}, {"atoms": "Ge2–Ge4", "group": "GeH₃", "length_ang": 2.451, "bond_order": 0.93, "charge": 0.26}, {"atoms": "Ge2–F6", "group": "F", "length_ang": 1.843, "bond_order": 0.55, "charge": -0.6, "hydrogen_bonds_accepted": 1}]}], "barrier": {"at_25_C_kJ_per_mol": {"ωB97M-V": 155.1, "PBE0-D3(BJ)": 151.5, "r²SCAN-D4": 147.1, "LC-ωPBE-D3(BJ)": 171.2, "ωB97M-V in C-PCM": 150.8}, "range_over_the_methods_kJ_per_mol": 24.1, "that_range_as_percent_of_ωB97M-V's_barrier": 16, "by_ωB97M-V_it_runs": "from the separate reactants to saddle 1", "its_parts_by_ωB97M-V_kJ_per_mol": {"energy_in_a_vacuum": 0.3, "the_continuum": 77.6, "zero_point_energy": 9.5, "thermal_enthalpy": -7.5, "minus_T_times_entropy": 75.1}, "the_same_rise_by_the_structures'_B3LYP-D4_kJ_per_mol": 167.5}, "rates": [{"celsius": 25, "barrier_by_ωB97M-V_kJ_per_mol": 155.1, "log10_of_the_rate_per_second_with_1_mol_per_L_of_etchant": {"ωB97M-V": -14.4, "PBE0-D3(BJ)": -13.7, "r²SCAN-D4": -13.0, "LC-ωPBE-D3(BJ)": -17.2, "ωB97M-V in C-PCM": -13.6}, "log10_of_the_dilute_rate_constant_from_the_separate_reactants_by_ωB97M-V_L_per_mol_s": -14.4}, {"celsius": 80, "barrier_by_ωB97M-V_kJ_per_mol": 167.9, "log10_of_the_rate_per_second_with_1_mol_per_L_of_etchant": {"ωB97M-V": -12.0, "PBE0-D3(BJ)": -11.4, "r²SCAN-D4": -10.8, "LC-ωPBE-D3(BJ)": -14.4, "ωB97M-V in C-PCM": -11.3}}], "another_path": {"mechanism": "associative: the centre takes a new group, and the bond breaks afterwards", "points": ["the reactants' complex", {"point": "saddle 3", "what": "Between the two ends of its descents, Ge2–F7 forms, H22 moves from F6 to O9 and H27 moves from O9 to O1.", "unstable_mode_per_cm": "947i", "that_mode_mostly_changes": ["O9–H27", "O1–H27", "F6–H22", "O9–H22"], "free_energy_at_25_C_kJ_per_mol": {"ωB97M-V": 62.1, "PBE0-D3(BJ)": 62.0, "r²SCAN-D4": 52.5, "LC-ωPBE-D3(BJ)": 60.9, "ωB97M-V in C-PCM": 63.4}, "energy_without_thermal_terms_by_ωB97M-V_kJ_per_mol": 7.4, "centre": "Ge2", "centre's_charge": 0.4, "centre's_neighbours": [{"atoms": "Ge2–Si5", "group": "SiH₃, which leaves", "length_ang": 2.39, "bond_order": 0.97, "charge": 0.45}, {"atoms": "Ge2–O1", "group": "OH₂", "length_ang": 2.076, "bond_order": 0.42, "charge": -0.79, "hydrogen_bonds_accepted": 0, "angle_from_the_leaving_atom": 96}, {"atoms": "Ge2–Ge3", "group": "GeH₃", "length_ang": 2.439, "bond_order": 0.97, "charge": 0.28, "angle_from_the_leaving_atom": 120}, {"atoms": "Ge2–Ge4", "group": "GeH₃", "length_ang": 2.437, "bond_order": 0.97, "charge": 0.29, "angle_from_the_leaving_atom": 120}, {"atoms": "Ge2–F7", "group": "F", "length_ang": 2.17, "bond_order": 0.25, "charge": -0.65, "hydrogen_bonds_accepted": 2, "angle_from_the_leaving_atom": 83}], "other_changing_bonds": [{"atoms": "O1–H27", "length_ang": 1.195, "bond_order": 0.44}, {"atoms": "F6–H22", "length_ang": 1.177, "bond_order": 0.37}, {"atoms": "O9–H22", "length_ang": 1.173, "bond_order": 0.47}, {"atoms": "O9–H27", "length_ang": 1.224, "bond_order": 0.41}]}, {"point": "intermediate 2", "what": "an adduct", "molecules": "Ge₃SiH₁₁OF + F⁻ + 3 H₂O", "free_energy_at_25_C_kJ_per_mol": {"ωB97M-V": 31.8, "PBE0-D3(BJ)": 40.1, "r²SCAN-D4": 31.5, "LC-ωPBE-D3(BJ)": 40.2, "ωB97M-V in C-PCM": 28.7}, "energy_without_thermal_terms_by_ωB97M-V_kJ_per_mol": -45.9, "centre": "Ge2", "centre's_charge": 0.44, "centre's_neighbours": [{"atoms": "Ge2–Si5", "group": "SiH₃, which leaves", "length_ang": 2.393, "bond_order": 0.96, "charge": 0.45}, {"atoms": "Ge2–O1", "group": "OH₂", "length_ang": 2.525, "bond_order": 0.17, "charge": -0.8, "hydrogen_bonds_accepted": 0, "angle_from_the_leaving_atom": 78}, {"atoms": "Ge2–Ge3", "group": "GeH₃", "length_ang": 2.442, "bond_order": 0.96, "charge": 0.28, "angle_from_the_leaving_atom": 119}, {"atoms": "Ge2–Ge4", "group": "GeH₃", "length_ang": 2.442, "bond_order": 0.96, "charge": 0.28, "angle_from_the_leaving_atom": 118}, {"atoms": "Ge2–F7", "group": "F", "length_ang": 1.9, "bond_order": 0.47, "charge": -0.66, "hydrogen_bonds_accepted": 0, "angle_from_the_leaving_atom": 99}]}, {"point": "saddle 4", "what": "Between the two ends of its descents, H21 moves from O1 to O10, H25 moves from O9 to F6 and H26 moves from O10 to O9.", "unstable_mode_per_cm": "780i", "that_mode_mostly_changes": ["O10–H26", "O9–H26"], "free_energy_at_25_C_kJ_per_mol": {"ωB97M-V": 92.3, "PBE0-D3(BJ)": 90.3, "r²SCAN-D4": 73.9, "LC-ωPBE-D3(BJ)": 93.6, "ωB97M-V in C-PCM": 92.7}, "energy_without_thermal_terms_by_ωB97M-V_kJ_per_mol": 23.1, "centre": "Ge2", "centre's_charge": 0.46, "centre's_neighbours": [{"atoms": "Ge2–Si5", "group": "SiH₃, which leaves", "length_ang": 2.382, "bond_order": 0.97, "charge": 0.44}, {"atoms": "Ge2–O1", "group": "OH", "length_ang": 2.001, "bond_order": 0.49, "charge": -0.87, "hydrogen_bonds_accepted": 1, "angle_from_the_leaving_atom": 94}, {"atoms": "Ge2–Ge3", "group": "GeH₃", "length_ang": 2.437, "bond_order": 0.96, "charge": 0.25, "angle_from_the_leaving_atom": 118}, {"atoms": "Ge2–Ge4", "group": "GeH₃", "length_ang": 2.434, "bond_order": 0.96, "charge": 0.26, "angle_from_the_leaving_atom": 120}, {"atoms": "Ge2–F7", "group": "F", "length_ang": 2.137, "bond_order": 0.26, "charge": -0.76, "hydrogen_bonds_accepted": 0, "angle_from_the_leaving_atom": 82}], "other_changing_bonds": [{"atoms": "O1–H21", "length_ang": 1.4, "bond_order": 0.28}, {"atoms": "F6–H25", "length_ang": 1.346, "bond_order": 0.25}, {"atoms": "O9–H25", "length_ang": 1.068, "bond_order": 0.58}, {"atoms": "O9–H26", "length_ang": 1.171, "bond_order": 0.46}, {"atoms": "O10–H21", "length_ang": 1.081, "bond_order": 0.57}, {"atoms": "O10–H26", "length_ang": 1.256, "bond_order": 0.38}]}, {"point": "intermediate 3", "what": "an adduct", "molecules": "Ge₃SiH₁₀OF⁻ + HF + 3 H₂O", "free_energy_at_25_C_kJ_per_mol": {"ωB97M-V": 79.4, "PBE0-D3(BJ)": 84.9, "r²SCAN-D4": 73.1, "LC-ωPBE-D3(BJ)": 86.5, "ωB97M-V in C-PCM": 77.6}, "energy_without_thermal_terms_by_ωB97M-V_kJ_per_mol": 6.3, "centre": "Ge2", "centre's_charge": 0.46, "centre's_neighbours": [{"atoms": "Ge2–Si5", "group": "SiH₃, which leaves", "length_ang": 2.38, "bond_order": 0.97, "charge": 0.44}, {"atoms": "Ge2–O1", "group": "OH", "length_ang": 1.972, "bond_order": 0.52, "charge": -0.9, "hydrogen_bonds_accepted": 1, "angle_from_the_leaving_atom": 95}, {"atoms": "Ge2–Ge3", "group": "GeH₃", "length_ang": 2.437, "bond_order": 0.95, "charge": 0.25, "angle_from_the_leaving_atom": 118}, {"atoms": "Ge2–Ge4", "group": "GeH₃", "length_ang": 2.435, "bond_order": 0.96, "charge": 0.26, "angle_from_the_leaving_atom": 119}, {"atoms": "Ge2–F7", "group": "F", "length_ang": 2.18, "bond_order": 0.24, "charge": -0.77, "hydrogen_bonds_accepted": 0, "angle_from_the_leaving_atom": 81}]}, {"point": "saddle 5", "what": "Between the two ends of its descents, Ge2–Si5 breaks.", "unstable_mode_per_cm": "85i", "that_mode_mostly_changes": ["Ge2–Si5"], "free_energy_at_25_C_kJ_per_mol": {"ωB97M-V": 158.2, "PBE0-D3(BJ)": 159.2, "r²SCAN-D4": 154.9, "LC-ωPBE-D3(BJ)": 176.9, "ωB97M-V in C-PCM": 159.8}, "energy_without_thermal_terms_by_ωB97M-V_kJ_per_mol": 93.6, "centre": "Ge2", "centre's_charge": 0.93, "centre's_neighbours": [{"atoms": "Ge2–Si5", "group": "SiH₃, which leaves", "length_ang": 3.658, "bond_order": 0.08, "charge": -0.28}, {"atoms": "Ge2–O1", "group": "OH", "length_ang": 1.858, "bond_order": 0.65, "charge": -0.77, "hydrogen_bonds_accepted": 2, "angle_from_the_leaving_atom": 64}, {"atoms": "Ge2–Ge3", "group": "GeH₃", "length_ang": 2.451, "bond_order": 0.93, "charge": 0.29, "angle_from_the_leaving_atom": 85}, {"atoms": "Ge2–Ge4", "group": "GeH₃", "length_ang": 2.45, "bond_order": 0.94, "charge": 0.28, "angle_from_the_leaving_atom": 80}, {"atoms": "Ge2–F7", "group": "F", "length_ang": 1.814, "bond_order": 0.59, "charge": -0.6, "hydrogen_bonds_accepted": 0, "angle_from_the_leaving_atom": 159}]}, "intermediate 1", "saddle 2", "the products' complex"], "barrier_at_25_C_kJ_per_mol": {"ωB97M-V": 158.2, "PBE0-D3(BJ)": 159.2, "r²SCAN-D4": 154.9, "LC-ωPBE-D3(BJ)": 176.9, "ωB97M-V in C-PCM": 159.8}}, "net_reaction": {"about": "That bond's reaction with the neutral reagent, between separate molecules in the continuum with no explicit water, each at 1 mol/L but for water, which is pure. Against eight measured equilibria, ωB97M-V's net reactions are 28 kJ/mol (109%) too favourable for the four in which HF replaces a borate's OH, and 6 (47%) off on average for the rest. Against the NBS tables (Wagman et al., J. Phys. Chem. Ref. Data 11, Suppl. 2, 1982), ωB97M-V in SMD hydrates a lone HF 14 kJ/mol (43%) too weakly, and a water 4 kJ/mol (16%) too strongly, which by itself makes the side with HF too high.", "smiles": "F + [OH][Ge]([SiH3])([GeH3])[GeH3] >> [OH][Ge]([F])([GeH3])[GeH3] + [SiH4]", "free_energy_at_25_C_kJ_per_mol": {"ωB97M-V": -62.9, "PBE0-D3(BJ)": -43.5, "r²SCAN-D4": -59.3, "LC-ωPBE-D3(BJ)": -51.5, "CCSD(T)": -50.3, "ωB97M-V in C-PCM": -57.7}, "energy_without_thermal_terms_by_ωB97M-V_kJ_per_mol": -54.0}, "other_saddles_or_held_points": {"about": "These are the structures' own B3LYP-D4 energies, with no thermal terms, above the reactants' complex. None is on the paths above.", "list": [{"between": ["the reactants' complex", "the products' complex"], "is_a_saddle": true, "energy_kJ_per_mol": 145.9, "changing_bonds_ang": ["Ge–Si 3.24", "Ge–F 1.88", "Si–H 2.50", "F–H 1.12", "O–H 1.24"]}, {"between": ["the products' complex", "a side reaction's product"], "is_a_saddle": true, "energy_kJ_per_mol": 159.0, "changing_bonds_ang": ["O–Ge 1.91", "O–H 1.05", "Ge–Si 3.63", "Si–H 2.17"]}]}, "starts_in_the_search": 8723, "series": ["Ge(OH)–SiH₃, with SiH₃ or GeH₃ on the centre, in which what changes is the number of GeH₃ groups on the centre", "Ge(GeH₃)₂(OH)–SiH₃ with each etchant"], "structures_ang": {"the separate cluster": ["O 1.794 0.904 -0.881", "Ge 0.295 0.098 -0.149", "Si 0.774 -2.224 -0.500", "Ge 0.192 0.731 2.215", "Ge -1.657 0.904 -1.389", "H 1.744 1.869 -0.801", "H 2.038 -2.598 0.186", "H -0.338 -3.040 0.052", "H 0.911 -2.511 -1.952", "H 1.467 0.281 2.959", "H 0.060 2.263 2.347", "H -1.031 0.071 2.883", "H -1.790 2.432 -1.224", "H -2.940 0.237 -0.854", "H -1.519 0.582 -2.892"], "the reactants' complex": ["O -0.186 0.427 -0.286", "Ge 0.857 0.602 1.231", "Ge -0.342 2.091 2.758", "Ge 1.070 -1.664 2.130", "Si 2.887 1.515 0.347", "F -1.365 -1.020 -3.717", "F -2.942 -1.881 -2.300", "O -2.411 -1.069 0.201", "O -0.944 1.528 -2.720", "O 0.859 -1.412 -2.120", "H -1.013 -0.083 -0.085", "H 0.468 2.286 4.056", "H -0.572 3.470 2.105", "H -1.712 1.480 3.116", "H 1.752 -1.643 3.513", "H -0.335 -2.284 2.281", "H 1.898 -2.555 1.181", "H 2.611 2.800 -0.346", "H 3.844 1.760 1.457", "H 3.498 0.567 -0.620", "H -2.070 -1.823 0.706", "H -2.626 -1.427 -0.693", "H -2.186 -1.468 -2.997", "H -1.118 0.671 -3.161", "H -0.630 1.259 -1.828", "H 0.139 -1.352 -2.781", "H 0.570 -0.773 -1.430"], "saddle 1": ["O -0.822 -0.558 1.569", "Ge -1.475 0.844 0.594", "Ge -0.634 2.969 1.441", "Ge -2.241 0.197 -1.640", "Si 1.247 1.234 -1.203", "F -3.162 0.845 1.418", "F 2.925 -2.188 1.223", "O 1.478 -2.517 -1.110", "O -0.950 -2.850 0.111", "O 1.766 -0.198 1.864", "H 0.787 -0.418 1.907", "H -0.272 3.872 0.250", "H 0.610 2.718 2.309", "H -1.718 3.670 2.294", "H -3.492 -0.691 -1.470", "H -1.163 -0.583 -2.411", "H -2.621 1.467 -2.423", "H 2.537 2.041 -1.266", "H 0.448 2.027 -2.221", "H 1.674 0.093 -2.125", "H 2.060 -2.464 -0.322", "H -1.656 -2.805 -0.551", "H 1.497 -1.615 -1.480", "H -0.107 -2.755 -0.401", "H 1.768 0.389 1.067", "H 2.425 -1.316 1.519", "H -0.913 -1.408 1.061"], "intermediate 1": ["O 1.006 0.821 1.428", "Ge 1.347 -0.934 1.110", "Ge -0.686 -2.292 1.295", "Ge 3.072 -1.058 -0.623", "Si -0.600 -0.616 -2.343", "F 2.254 -1.367 2.638", "F -1.085 3.769 -0.566", "O 0.642 2.151 -0.890", "O -1.526 1.140 2.336", "O -2.540 1.379 -0.202", "H 0.850 1.738 -0.006", "H -0.374 -3.712 0.792", "H -1.076 -2.342 2.785", "H -1.823 -1.671 0.474", "H 3.177 -2.514 -1.105", "H 4.407 -0.619 0.008", "H 2.711 -0.133 -1.794", "H -1.897 -1.356 -2.649", "H -0.012 -0.649 -3.750", "H 0.172 -1.802 -1.776", "H -2.240 2.299 -0.346", "H 0.108 0.938 1.841", "H 0.196 1.392 -1.377", "H -1.870 0.344 2.769", "H -1.962 1.161 1.445", "H -1.945 0.854 -0.791", "H -0.306 3.080 -0.704"], "saddle 2": ["O -0.148 1.790 0.548", "Ge 0.714 0.579 1.595", "Ge 3.115 0.893 1.231", "Ge -0.526 -1.535 1.692", "Si 1.752 -1.503 -1.669", "F 0.423 1.304 3.246", "F -1.906 0.682 -2.970", "O 0.231 1.207 -2.040", "O -2.811 1.450 0.861", "O -3.223 -0.437 -1.045", "H 0.081 1.492 -1.091", "H 3.866 -0.327 1.786", "H 3.390 1.057 -0.271", "H 3.537 2.163 1.993", "H -0.868 -1.995 0.266", "H -1.818 -1.294 2.495", "H 0.340 -2.593 2.395", "H 2.120 -1.846 -0.235", "H 1.095 -2.815 -2.061", "H 3.113 -1.708 -2.313", "H -2.702 -1.211 -0.778", "H -1.135 1.704 0.659", "H 0.776 0.239 -1.943", "H -2.948 1.038 1.728", "H -3.006 0.731 0.202", "H -2.719 -0.039 -1.812", "H -0.744 0.976 -2.467"], "the products' complex": ["O -0.724 0.791 -0.410", "Ge 0.824 0.750 -1.314", "Ge 0.283 0.279 -3.651", "Ge 2.660 -0.318 -0.092", "Si -1.842 -2.247 -0.549", "F 1.299 2.530 -1.275", "F -0.346 1.028 2.155", "O -2.892 0.716 2.742", "O 0.384 -1.421 2.784", "O 1.098 3.185 1.553", "H -0.584 0.851 0.575", "H 0.160 -1.244 -3.826", "H 1.416 0.819 -4.540", "H -1.048 0.963 -4.007", "H 2.906 0.431 1.228", "H 2.293 -1.785 0.188", "H 3.920 -0.257 -0.975", "H -0.364 -2.280 -0.465", "H -2.344 -3.647 -0.597", "H -2.417 -1.581 0.643", "H 0.135 -0.496 2.526", "H -1.931 0.849 2.532", "H -2.270 -1.553 -1.786", "H 0.747 -1.811 1.975", "H -3.154 -0.034 2.188", "H 0.571 2.388 1.807", "H 1.216 3.094 0.592"], "saddle 3": ["O 1.385 1.729 0.164", "Ge 0.547 -0.147 -0.136", "Ge -1.311 0.841 -1.368", "Ge 2.499 -0.942 -1.360", "Si 0.273 -0.691 2.175", "F 0.418 3.553 3.554", "F -0.389 -2.083 -0.427", "O -0.387 -2.745 -2.990", "O -0.148 3.216 1.298", "O -2.947 -2.216 0.234", "H 2.211 1.682 0.671", "H -0.872 2.170 -2.019", "H -1.805 -0.110 -2.475", "H -2.490 1.138 -0.418", "H 2.397 -0.554 -2.849", "H 2.638 -2.473 -1.258", "H 3.773 -0.288 -0.781", "H -1.176 -0.759 2.503", "H 0.882 -2.016 2.464", "H 0.909 0.323 3.056", "H -0.389 -2.507 -2.030", "H 0.123 3.371 2.429", "H -0.743 -1.957 -3.425", "H -1.016 2.786 1.258", "H -3.036 -1.627 0.997", "H -1.989 -2.162 -0.007", "H 0.644 2.468 0.740"], "intermediate 2": ["O -0.463 -1.180 -0.199", "Ge -1.129 1.142 -0.935", "Ge -0.013 1.974 1.071", "Ge 0.197 0.666 -2.930", "Si -3.247 0.049 -0.724", "F 2.116 -1.391 -0.084", "F -1.740 2.845 -1.515", "O 3.299 0.872 -0.554", "O 1.955 -1.759 2.461", "O -0.769 -1.500 2.562", "H 0.534 -1.256 -0.216", "H 0.942 0.953 1.707", "H 0.783 3.243 0.698", "H -1.079 2.372 2.115", "H -0.668 0.948 -4.178", "H 0.686 -0.792 -2.984", "H 1.423 1.604 -2.984", "H -3.373 -1.033 -1.734", "H -3.392 -0.546 0.630", "H -4.355 1.020 -0.934", "H -0.687 -1.299 0.751", "H 2.751 1.337 -1.203", "H 2.824 0.010 -0.390", "H 2.300 -2.641 2.661", "H 2.069 -1.646 1.470", "H 0.208 -1.649 2.627", "H -1.172 -2.345 2.811"], "saddle 4": ["O -0.367 -1.175 -0.180", "Ge -0.958 0.627 -0.817", "Ge 0.029 1.972 0.960", "Ge 0.184 0.546 -2.965", "Si -3.277 0.099 -0.684", "F 2.334 -1.387 0.265", "F -1.723 2.496 -1.515", "O 3.288 0.879 -0.668", "O 1.701 -1.654 2.577", "O -0.694 -1.564 2.241", "H 0.614 -1.239 -0.170", "H 0.923 1.168 1.929", "H 0.890 3.108 0.363", "H -1.083 2.642 1.802", "H -0.836 0.572 -4.128", "H 1.056 -0.720 -3.136", "H 1.105 1.776 -3.138", "H -3.912 0.200 -2.027", "H -3.533 -1.276 -0.168", "H -3.973 1.055 0.219", "H -0.644 -1.410 1.173", "H 2.528 1.402 -0.963", "H 2.898 0.039 -0.313", "H 1.994 -2.523 2.896", "H 2.036 -1.552 1.567", "H 0.533 -1.656 2.494", "H -1.115 -2.425 2.387"], "intermediate 3": ["O -0.393 -1.225 -0.245", "Ge -0.953 0.571 -0.837", "Ge 0.032 1.913 0.943", "Ge 0.163 0.594 -3.001", "Si -3.286 0.108 -0.727", "F 2.460 -1.482 0.395", "F -1.732 2.499 -1.493", "O 3.302 0.903 -0.736", "O 1.763 -1.639 2.677", "O -0.848 -1.543 2.309", "H 0.577 -1.297 -0.235", "H 0.949 1.114 1.897", "H 0.874 3.067 0.350", "H -1.078 2.561 1.805", "H -0.866 0.653 -4.154", "H 1.048 -0.655 -3.232", "H 1.071 1.838 -3.135", "H -3.917 0.277 -2.064", "H -3.582 -1.278 -0.266", "H -3.956 1.044 0.215", "H -0.748 -1.445 1.305", "H 2.521 1.408 -1.007", "H 2.942 0.096 -0.316", "H 2.031 -2.486 3.066", "H 2.178 -1.560 1.401", "H 0.755 -1.651 2.639", "H -1.307 -2.385 2.445"], "saddle 5": ["O -0.533 0.457 -0.683", "Ge 0.885 -0.215 -1.677", "Ge 2.812 1.290 -1.510", "Ge 0.905 -2.652 -1.432", "Si 1.203 -0.494 1.957", "F -1.189 2.785 -0.646", "F 0.125 0.126 -3.289", "O -1.371 2.138 2.133", "O -2.837 -1.061 -0.572", "O -3.472 0.224 1.880", "H -0.204 0.271 0.257", "H 2.372 2.557 -0.760", "H 3.928 0.567 -0.741", "H 3.286 1.644 -2.931", "H 2.029 -3.036 -0.458", "H -0.461 -3.092 -0.880", "H 1.158 -3.288 -2.812", "H 2.719 -0.547 1.881", "H 1.088 0.235 3.291", "H 0.952 -1.905 2.463", "H -3.273 -0.256 1.047", "H -1.337 2.529 1.239", "H -0.598 1.543 2.154", "H -2.533 -1.975 -0.465", "H -2.008 -0.543 -0.696", "H -0.895 1.814 -0.714", "H -2.750 0.884 1.965"]}, "run_times": ["search by a learned potential (OrbMol-v2) plus a model of solvation (27 atoms): 667 s on 32 vCPUs (AMD EPYC).", "convergence of saddles, with the descents to their ends, by B3LYP-D4 in C-PCM water, in PySCF, 8 runs (27 atoms): 570 to 2,062 s each on 16 vCPUs (AMD EPYC, Intel Xeon).", "relaxation of the lowest candidates by B3LYP-D4 in C-PCM water, in PySCF, 5 runs (27 atoms): 136 to 1,586 s each on 16 vCPUs (AMD EPYC).", "vibrations by B3LYP-D4 in C-PCM water, in PySCF, 10 runs (27 atoms): 419 to 1,105 s each on 32 vCPUs (AMD EPYC, Intel Xeon).", "def2-TZVPD single points in PySCF, in four functionals in SMD water, and in ωB97M-V also in C-PCM and a vacuum, 11 runs (27 atoms): 500 to 708 s each on 8 vCPUs (AMD EPYC, Intel Xeon).", "search by a learned potential (OrbMol-v2) plus a model of solvation, 3 runs (12 to 15 atoms): 44 to 333 s each on 16 vCPUs (AMD EPYC).", "relaxation of the lowest candidates by B3LYP-D4 in C-PCM water, in PySCF (15 atoms): 194 s on 8 vCPUs (AMD EPYC).", "vibrations by B3LYP-D4 in C-PCM water, in PySCF, 2 runs (12 to 15 atoms): 124 to 209 s each on 16 vCPUs (AMD EPYC, Intel Xeon).", "relaxation of the lowest candidates by B3LYP-D4 in C-PCM water, in PySCF, 4 runs (2 to 12 atoms): 12 to 145 s each on 4 vCPUs (AMD EPYC).", "vibrations by B3LYP-D4 in C-PCM water, in PySCF, 3 runs (2 to 12 atoms): 7 to 189 s each on 4 vCPUs (AMD EPYC).", "search by a learned potential (OrbMol-v2) plus a model of solvation, 2 runs (2 to 5 atoms): 11 to 16 s each on 4 vCPUs (AMD EPYC).", "def2-TZVPD single points in PySCF, in four functionals in SMD water, and in ωB97M-V also in C-PCM and a vacuum, 5 runs (2 to 15 atoms): 11 to 253 s each on 4 vCPUs (AMD EPYC, Intel Xeon)."]}